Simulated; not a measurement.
{"formula": "Sr6PdPt2", "space_group": "P-31m", "property": "plasma frequency and Fermi velocity", "method": {"name": "r²SCAN", "program": "The DFT code and BoltzTraP2 26.3.1", "known_error": "In our tests on 28 metals, its plasma frequencies missed the measured ones by 13% in the median and were mostly too high, most of all in the magnets Fe and FeSn, at 1.7 and 2.6 times the measured."}, "notes": ["BoltzTraP2 interpolated the bands from 1534 irreducible k-points. The sums over the Fermi surface are at 300 K, without spin–orbit coupling. The plasma frequency is Drude's, unscreened. All electrons are taken to have one mean free path λ, which isn't calculated. Correlations that make electrons heavier are left out."], "values": {"plasma_frequency_eV": 2.15, "rms_fermi_velocity_1e5_m_per_s": 3.69, "resistivity_times_mean_free_path_1e-16_ohm_m2": 43.1, "lowest_plasma_frequency_eV": 1.62, "highest_plasma_frequency_eV": 2.37, "resistivity_times_mean_free_path_along_best_axis_1e-16_ohm_m2": 36.8, "resistivity_times_mean_free_path_along_worst_axis_1e-16_ohm_m2": 64.9}, "structure": {"cell": {"a": 7.427, "c": 7.125}, "sites": [["Sr", "6k", 0.3348, 0, 0.2587], ["Pd", "1a", 0, 0, 0], ["Pt", "2d", "1/3", "2/3", 0.5]], "relaxed_in": "r²SCAN", "starting_structure": "a calculated one from the Alexandria database"}, "ground_state": {"method": "r²SCAN", "program": "dft", "energy_above_hull_meV_per_atom": 38, "magnetic_order": "none"}, "notes_on_the_results": {"notes": ["The plasma frequency is 2.37 eV in the ab plane and 1.62 along c, with a root mean square of 2.15. On their own k-mesh, these sums have 0.49 states per eV and atom at the Fermi level.", "The resistivity times λ is 36.8 × 10⁻¹⁶ Ω m² in the ab plane and 64.9 along c, with a harmonic mean of 43.1."]}, "run_times": {"this_property": ["r²SCAN single point with band energies (9 atoms, 150 k-points, bands at 44 k-points): 22 s on 4 vCPUs (AMD EPYC).", "r²SCAN single point with band energies, 8 runs (9 atoms, 150 k-points): from 13 s (bands at 231 k-points) to 46 s (bands at 1,534 k-points) on 16 vCPUs (AMD EPYC), summing to 2.9 min.", "BoltzTraP2, band interpolation and Boltzmann transport, 5 runs (9 atoms): from 2 s (4 bands, 44 irreducible k-points) to 14 s (5 bands, 1,534 irreducible k-points) on 4 vCPUs (AMD EPYC), summing to 25 s.", "Together these used 50 vCPU-minutes."]}}